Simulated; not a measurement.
{"formula": "ZnGa2Po4", "space_group": "P-42m", "property": "spin–orbit splittings at the band edges", "method": {"name": "r²SCAN with spin–orbit coupling", "program": "dft", "known_error": "In our tests on 11 semiconductors with no atom heavier than tellurium, r²SCAN's split-off energies were typically 5% under the measured ones (in Carrier and Wei, arXiv:cond-mat/0403409), while its gaps are usually too narrow, and its spin splittings have had only one test against measurement (Sakano et al., arXiv:1205.3005)."}, "notes": ["The bands, and so the gap, were made self-consistent with spin–orbit coupling, with no atom moved.", "The remaining notes are on the crystal's structure and ground state.", "Nearly all the compounds of Po from which the hull is built are copies of like elements' compounds, so a missing competing phase is likelier than usual.", "Without spin–orbit coupling, the gap in r²SCAN+rVV10 of a compound of Pb, Bi or Po can be far wider than the real one, as it is in PbTe and Bi₂Te₃.", "With spin–orbit coupling a gap in r²SCAN+rVV10 is usually too narrow, so it needn't be nearer the real one than the gap without."], "caution": "The crystal's structure or ground state is in some doubt; see the notes after the results.", "values": {"r²SCAN_gap_without_the_coupling_eV": 0.28, "r²SCAN_gap_with_the_coupling_eV": 0.0}, "structure": {"cell": {"a": 6.103, "c": 6.156}, "sites": [["Zn", "1a", 0, 0, 0], ["Ga", "2f", 0.5, 0, 0.5], ["Po", "4n", 0.2715, 0.2715, 0.2269]], "relaxed_in": "r²SCAN+rVV10", "starting_structure": "a guess, made by putting other elements into another crystal's structure, with its cell estimated from like compounds, by learned potentials and a fit to DFT's volumes"}, "ground_state": {"method": "r²SCAN+rVV10", "program": "dft", "energy_above_hull_meV_per_atom": 7, "magnetic_order": "none"}, "notes_on_the_results": {"notes": ["With the coupling any gap is under 0.05 eV in this functional, so there are no band edges to tell of.", "The remaining notes are on the crystal's structure and ground state.", "The crystal lies 7 meV per atom above another structure of this formula, one built by analogy with a form of ZnGa₂Te₄, in space group I-4."]}, "run_times": {"this_property": ["r²SCAN single point, 2 runs (7 atoms): 9 s (36 k-points) and 31 s (180 k-points) on 4 vCPUs (Intel Xeon).", "r²SCAN single point with band energies, 3 runs (7 atoms, 5×5×5 k-mesh): from 22 s (bands at 10 k-points) to 64 s (bands at 78 k-points) on 4 vCPUs (Intel Xeon), summing to 1.8 min.", "r²SCAN+SOC single point with band energies (7 atoms, 5×5×5 k-mesh, with a search for the band edges over many further k-points): 9.0 min on 16 vCPUs (Intel Xeon).", "Together these used 2.6 vCPU-hours."]}}